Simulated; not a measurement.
{"formula": "Li3AmAs2", "space_group": "P-3m1", "property": "orbital make-up of the electronic states", "method": {"name": "r²SCAN, with Löwdin's projections of the states", "program": "our DFT code", "known_error": "In our tests on 61 crystals, our DFT code and VASP agreed within 0.05 eV on a centre and 1 point on a share nine times in ten, but another choice of orbitals often changes a share by 10 to 60% of itself, and typically moves a centre by 0.1 eV, or by 0.3 for an early metal's d and 0.7 for a metal's p."}, "notes": ["Our DFT code projects the states on free atoms' orbitals, made orthogonal by Löwdin's method, and our own script averages over energy, so counts and shares are approximate.", "A shell's centre is the mean energy of the middle 80% of its filled states, over all its element's atoms, and its marks are the means around their 10% and 90% points. Its count includes its share of the bonds, so a formally empty shell has one too.", "Energies are from the Fermi level, and states are counted down to −12 eV, or −17 for Am 6d, As 4s and As 4p. A shell may have gaps between its marks, so its centre is a mean and needn't be a level. Weight in a distant band can pull a mark far out, and the centre too.", "In reality the 5f states of Am are much changed by spin–orbit coupling and by correlation, which are left out, so their figures are only a rough guide.", "Densities of states are of both spins, and are converged to about 5%, except beside narrow peaks and in dips. Those at the Fermi level are averaged over about 0.1 eV, so beside a steep edge they take in its tail.", "The rest of the states lies in shells that aren't named, such as most elements' outer s, or in no orbital, as between the atoms. Most metals' empty p shells aren't projected on, so their neighbours' counts and shares take in part of that weight.", "The d shell of Am is wide enough to take in part of the neighbours' states, so its weight in the filled states and at the Fermi level can be too high.", "The remaining notes are on the crystal's structure and ground state.", "Nearly all the compounds of Am from which the hull is built are copies of like elements' compounds, so a missing competing phase is likelier than usual.", "A partly filled 5f shell has several states in r²SCAN, and a calculation can end in one that is up to 0.1 eV per atom above the lowest, with another gap and another ranking of the magnetic orders. In our tests, r²SCAN's volumes for metals with moments on americium ran from 4 to 15% too large. In our tests against measurement, r²SCAN bound trivalent americium too weakly, by about 0.8 eV for each Am atom, and tetravalent by 0.4. So it can make americium divalent where it really isn't.", "The ground state's moments on americium are the spins alone, without the orbital moments that spin–orbit coupling brings. In trivalent americium, the usual kind, the orbital moment cancels the spin, so americium may really have no moment.", "DFT can miss strong correlation in the 5f bands of americium, so the real states at the Fermi level may be quite different.", "r²SCAN can give a metal moments that are too large, or that the real one lacks, and can choose the wrong order."], "structure": {"cell": {"a": 4.285, "c": 6.864}, "sites": [["Li", "1a", 0, 0, 0], ["Li", "2d", "1/3", "2/3", 0.1454], ["Am", "1b", 0, 0, 0.5], ["As", "2d", "1/3", "2/3", 0.754]], "relaxed_in": "r²SCAN", "starting_structure": "a guess, made by putting other elements into another crystal's structure, with its cell estimated from like compounds, by learned potentials and a fit to DFT's volumes"}, "values": {"filled_shells": {"Am 6d": {"electrons_per_atom": 2.1, "centre_eV": null, "lower_mark_eV": null, "upper_mark_eV": -0.9}, "Am 5f": {"electrons_per_atom": 6.6, "centre_eV": -0.59, "lower_mark_eV": -1.3, "upper_mark_eV": -0.3}, "As 4s": {"electrons_per_atom": 1.5, "centre_eV": -10.04, "lower_mark_eV": -10.4, "upper_mark_eV": -8.9}, "As 4p": {"electrons_per_atom": 4.2, "centre_eV": -1.98, "lower_mark_eV": -3.3, "upper_mark_eV": -0.9}}, "states_at_the_fermi_level_per_eV_per_atom": 0.52, "mean_states_per_eV_per_atom_in_ranges_from_the_fermi_level": {"−1.5 to 0 eV": 1.05, "−0.3 to 0 eV": 0.49, "0 to 0.3 eV": 0.36, "0 to 1.5 eV": 0.13}, "shares_at_the_fermi_level_percent": {"Am 5f": 58, "As 4p": 31, "Am 6d": 6, "As 4s": 1, "the rest": 4}, "states_at_the_fermi_level_per_eV_per_atom_of_its_element": {"Am 6d": 0.2, "Am 5f": 1.8, "As 4s": 0.008, "As 4p": 0.49}}, "ground_state": {"method": "r²SCAN", "program": "our DFT code", "energy_above_hull_meV_per_atom": 0, "magnetic_order": "antiferromagnetic"}, "notes_on_the_results": {"notes": ["Part of Am 6d lies far down, among the s bands, which pull its lower mark down to −10.1 eV, and can pull its centre too, which comes out at −3.25 eV, so neither is given as a value.", "Within 1.5 eV of the Fermi level the density of states, per eV and atom and averaged over about 0.1 eV, is highest (2.65) at −0.55 eV. It stays above half of that from −0.72 to −0.38 eV. Within 1.5 eV of the Fermi level it is lowest (0.004) at +0.95 eV."]}, "run_times": {"this_property": ["Our DFT code, r²SCAN single point with density of states (12 atoms, 300 k-points, 1,620-point k-mesh for the density of states, spin-polarised): 19 s on 16 vCPUs (AMD EPYC)."]}}